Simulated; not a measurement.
{"formula": "Cm(IO3)3", "space_group": "P2_1/c", "property": "magnetic ground state among collinear orders", "method": {"name": "r²SCAN", "program": "dft", "known_error": "On compounds of Ce, Yb and the actinides in our tests, it told rightly whether a magnet has a net moment or is an antiferromagnet in 29 of 41, and gave moments to 30 of 43 that have no magnetic order."}, "notes": ["The moments are spins alone, and a site's is that within a sphere whose radius is about 0.4 of its atom's shortest bond.", "The values with spin–orbit coupling rest on a further run, with no atom moved and the spins started along c. All the others leave it out.", "A real form can lie above another if it is made at high pressure or temperature. DFT can also misrank two forms, as r²SCAN puts rutile above anatase, and hcp Co above bcc.", "Nearly all the compounds of Cm from which the hull is built are copies of like elements' compounds, so a missing competing phase is likelier than usual.", "The gap in r²SCAN is typically 20 to 30% too narrow, by our tests.", "With spin–orbit coupling a gap in r²SCAN is usually too narrow, so it needn't be nearer the real one than the gap without."], "caution": "Some of these results are doubtful; see the notes after them.", "structure": {"cell": {"a": 7.25, "b": 8.605, "c": 13.542, "beta": 99.9}, "sites": [["Cm", "4e", 0.1753, 0.2442, 0.1444], ["I", "4e", 0.1708, 0.708, 0.1125], ["I", "4e", 0.2685, 0.0196, 0.891], ["I", "4e", 0.3284, 0.5426, 0.8592], ["O", "4e", 0.0229, 0.523, 0.3865], ["O", "4e", 0.0286, 0.1698, 0.4844], ["O", "4e", 0.1469, 0.6885, 0.8257], ["O", "4e", 0.1633, 0.5301, 0.1838], ["O", "4e", 0.238, 0.2063, 0.8269], ["O", "4e", 0.3204, 0.0752, 0.0213], ["O", "4e", 0.3396, 0.0289, 0.2343], ["O", "4e", 0.3604, 0.6649, 0.046], ["O", "4e", 0.4763, 0.1727, 0.6327]], "relaxed_in": "r²SCAN", "starting_structure": "a measured one from the Crystallography Open Database"}, "values": {"magnetic_order": "antiferromagnetic", "kind_of_order_is_decided_in_this_method": false, "net_moment_μB_per_formula_unit": 0.0, "site_moments_μB": {"Cm": [6.41, -6.41]}, "with_spin_orbit": {"sizes_of_spin_moments_μB": {"Cm": 6.23}}, "without_it_on_the_same_k_points": {"sizes_of_spin_moments_μB": {"Cm": 6.41}}, "list_of_orders": [{"order": "the ground state's order (spins opposed in all of the Cm–Cm pairs at 5.97 Å, all at 6.00 Å and all at 6.65 Å)", "energy_meV_per_magnetic_atom": -0.2}, {"order": "spins opposed in all of the Cm–Cm pairs at 5.97 Å, all at 6.00 Å and none at 6.65 Å", "energy_meV_per_magnetic_atom": -0.2}, {"order": "spins opposed in none of the Cm–Cm pairs at 5.97 Å, all at 6.00 Å and all at 6.65 Å", "energy_meV_per_magnetic_atom": -0.1}, {"order": "spins opposed in none of the Cm–Cm pairs at 5.97 Å, all at 6.00 Å and none at 6.65 Å", "energy_meV_per_magnetic_atom": -0.1}, {"order": "parallel spins", "energy_meV_per_magnetic_atom": 0}]}, "ground_state": {"method": "r²SCAN", "program": "dft", "energy_above_hull_meV_per_atom": 7}, "notes_on_the_results": {"notes": ["By their coarse meshes of k-points, the list's energies can be several meV off.", "The lowest orders that were compared lie within 1 meV per magnetic atom of each other, so in this method the crystal would order only below about 10 K, if at all, unless other pairs of spins couple more strongly.", "The crystal lies 7 meV per atom above another structure of this formula, in space group P2_1/c too but with its atoms arranged differently.", "The magnetic order is undecided, since the lowest states are too close to rank with confidence. One of them has a net moment of 3.5 μB per formula unit, and the values are for another. Spins are opposed in all of the Cm–Cm pairs at 5.97 Å and in all at 6.00 Å. The spins form alternating (010) layers, 4.3 Å apart.", "This is the lowest state found from 13 collinear starts. The list's distances and energies, per Cm, are from rougher runs with fewer k-points, on the structure relaxed from parallel spins. With the full k-points, and relaxed only where that promised a gain, this state lies 0.2 meV per Cm below parallel spins. Relaxing this order promised next to no gain, so its structure is the one to which the parallel start relaxed. The gap depends on the order: in r²SCAN and on the same k-points, another state, with a net moment of 3.5 μB per formula unit, has a gap that is 0.08 eV narrower. The list leaves out further states, from −0.1 up.", "The ground state's band edges weren't searched for again with spin–orbit coupling, so its gap with that may be too wide."]}}